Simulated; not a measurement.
{"material": "amorphous Sc₀.₉Ba₀.₁O₁.₄₅ on GaN", "family": "amorphous insulators on GaN and silicon carbide", "design": {"channel": "GaN", "host": "Sc", "guest": "Ba", "share": 0.1, "nitrogen": 0}, "what": "one periodic stack of amorphous Sc₀.₉Ba₀.₁O₁.₄₅ and GaN(0001), with two interfaces", "formula": "Ba5Ga120Sc40H18N120O74", "method": "Quenched from the melt with the learned potential PET-MAD, and partly relaxed in r²SCAN with the channel's inner planes held. The barriers use this stack's line-up, HSE06 edges for the channel, and dielectric-dependent PBE0 edges for the vibrating glass. The channel is two mirrored halves, whose backs are capped with hydrogen and face each other across a gap.", "check_against_measurements": {"summary": "Barriers for holes were compared with 18 photoemission values from three groups, mostly of simple oxides on GaN. A change of insulator within one group's values was 0.63 eV off, against 1.03 eV for predicting no change, but among the metal oxides alone it was hardly better than predicting no change. Barriers for electrons failed the same check (1.6 eV off, no better than no change), and oxynitrides, the interface's own dipole and the other properties are unchecked.", "properties": {"barrier for holes": {"bar": "missed, with an error in a change of 0.63 eV, where 0.5 was allowed and predicting no change gives 1.03", "least_change_taken_as_resolved": "0.65 eV"}}, "failed": {"barrier for electrons": "an error in a change of 1.63 eV, against a bar of 0.50 and 1.60 for predicting no change"}}, "known_limit": "Against 12 measured cases on GaN and SiC, ten of this method's conduction edges were within about 0.8 eV, as often high as low. MgO's was about 3 eV too low, and that of an oxide of Al and Ti 1.5 eV too high. So a change in the barrier for electrons between insulators was no better than predicting none.", "caveats": ["By our own rule, a cell is partly crystallised if its cations' strongest Bragg peak is over half a perfect crystal's. Glassy ones have 0.15 to 0.4 of it, and some lie between.", "The hybrid's gaps of these glasses can miss those of real films by about 2 eV either way. Silica's is 9.9 eV against a measured 8.9 (Afanas'ev and Stesmans, 2000), and MgO's barriers on GaN are 2.3 eV for holes and 0.1 for electrons, against a measured 1.2 and 2.8 (Supardan and colleagues, 2019)."], "quench_ps": 13.8, "partly_crystallised": false, "strongest_bragg_peak_of_the_cations": 0.338, "barriers_ev": {"electrons": 1.394, "holes": 1.33}, "r2scan_gap_at_one_k_point_ev": 2.18, "largest_force_left_ev_angstrom": 0.172, "structure_from_learned_potential": {"lattice_angstrom": [[9.567, 5.524, 0.0], [-9.567, 5.524, 0.0], [0.0, 0.0, 47.138]], "sites_fractional": [["Ga", 1.0, 0.5002, 0.5951], ["Ga", 0.1655, 0.8383, 0.5951], ["Ga", 0.9996, 0.0034, 0.5952], ["Ga", 0.1645, 0.3359, 0.5962], ["Ga", 0.3343, 0.6698, 0.588], ["Ga", 0.3346, 0.1689, 0.5937], ["Ga", 0.5023, 0.5032, 0.5953], ["Ga", 0.6721, 0.8383, 0.5976], ["Ga", 0.5016, 0.0058, 0.5961], ["Ga", 0.667, 0.3343, 0.5936], ["Ga", 0.8342, 0.672, 0.5943], ["Ga", 0.8354, 0.1706, 0.5972], ["N", 0.1663, 0.6697, 0.5818], ["N", 0.3343, 0.0014, 0.581], ["N", 0.1673, 0.1707, 0.5816], ["N", 0.3326, 0.5013, 0.5817], ["N", 0.5031, 0.8374, 0.5827], ["N", 0.501, 0.3362, 0.5807], ["N", 0.6667, 0.6713, 0.5817], ["N", 0.8339, 0.0048, 0.582], ["N", 0.6696, 0.1681, 0.5816], ["N", 0.8349, 0.5037, 0.5814], ["N", 0.0005, 0.8381, 0.5808], ["N", 0.9993, 0.3345, 0.5815], ["Ga", 0.1648, 0.6671, 0.5395], ["Ga", 0.3338, 0.0003, 0.54], ["Ga", 0.1663, 0.1668, 0.5403], ["Ga", 0.3329, 0.4978, 0.5396], ["Ga", 0.5031, 0.8362, 0.54], ["Ga", 0.5003, 0.3335, 0.5398], ["Ga", 0.6666, 0.6675, 0.5404], ["Ga", 0.8336, 0.001, 0.5407], ["Ga", 0.6679, 0.1669, 0.5403], ["Ga", 0.8335, 0.5006, 0.5401], ["Ga", 0.9998, 0.8343, 0.5399], ["Ga", 0.9993, 0.3326, 0.5404], ["N", 0.0, 0.5, 0.5265], ["N", 0.1667, 0.8333, 0.5265], ["N", 0.0, 0.0, 0.5265], ["N", 0.1667, 0.3333, 0.5265], ["N", 0.3333, 0.6667, 0.5265], ["N", 0.3333, 0.1667, 0.5265], ["N", 0.5, 0.5, 0.5265], ["N", 0.6667, 0.8333, 0.5265], ["N", 0.5, 0.0, 0.5265], ["N", 0.6667, 0.3333, 0.5265], ["N", 0.8333, 0.6667, 0.5265], ["N", 0.8333, 0.1667, 0.5265], ["Ga", 0.0, 0.5, 0.485], ["Ga", 0.1667, 0.8333, 0.485], ["Ga", 0.0, 0.0, 0.485], ["Ga", 0.1667, 0.3333, 0.485], ["Ga", 0.3333, 0.6667, 0.485], ["Ga", 0.3333, 0.1667, 0.485], ["Ga", 0.5, 0.5, 0.485], ["Ga", 0.6667, 0.8333, 0.485], ["Ga", 0.5, 0.0, 0.485], ["Ga", 0.6667, 0.3333, 0.485], ["Ga", 0.8333, 0.6667, 0.485], ["Ga", 0.8333, 0.1667, 0.485], ["N", 0.1667, 0.6667, 0.4714], ["N", 0.3333, 1.0, 0.4714], ["N", 0.1667, 0.1667, 0.4714], ["N", 0.3333, 0.5, 0.4714], ["N", 0.5, 0.8333, 0.4714], ["N", 0.5, 0.3333, 0.4714], ["N", 0.6667, 0.6667, 0.4714], ["N", 0.8333, 1.0, 0.4714], ["N", 0.6667, 0.1667, 0.4714], ["N", 0.8333, 0.5, 0.4714], ["N", 0.0, 0.8333, 0.4714], ["N", 1.0, 0.3333, 0.4714], ["Ga", 0.1667, 0.6667, 0.4299], ["Ga", 0.3333, 1.0, 0.4299], ["Ga", 0.1667, 0.1667, 0.4299], ["Ga", 0.3333, 0.5, 0.4299], ["Ga", 0.5, 0.8333, 0.4299], ["Ga", 0.5, 0.3333, 0.4299], ["Ga", 0.6667, 0.6667, 0.4299], ["Ga", 0.8333, 1.0, 0.4299], ["Ga", 0.6667, 0.1667, 0.4299], ["Ga", 0.8333, 0.5, 0.4299], ["Ga", 0.0, 0.8333, 0.4299], ["Ga", 1.0, 0.3333, 0.4299], ["N", 0.0, 0.5, 0.4164], ["N", 0.1667, 0.8333, 0.4164], ["N", 0.0, 0.0, 0.4164], ["N", 0.1667, 0.3333, 0.4164], ["N", 0.3333, 0.6667, 0.4164], ["N", 0.3333, 0.1667, 0.4164], ["N", 0.5, 0.5, 0.4164], ["N", 0.6667, 0.8333, 0.4164], ["N", 0.5, 0.0, 0.4164], ["N", 0.6667, 0.3333, 0.4164], ["N", 0.8333, 0.6667, 0.4164], ["N", 0.8333, 0.1667, 0.4164], ["Ga", 0.0, 0.5, 0.3748], ["Ga", 0.1667, 0.8333, 0.3748], ["Ga", 0.0, 0.0, 0.3748], ["Ga", 0.1667, 0.3333, 0.3748], ["Ga", 0.3333, 0.6667, 0.3748], ["Ga", 0.3333, 0.1667, 0.3748], ["Ga", 0.5, 0.5, 0.3748], ["Ga", 0.6667, 0.8333, 0.3748], ["Ga", 0.5, 0.0, 0.3748], ["Ga", 0.6667, 0.3333, 0.3748], ["Ga", 0.8333, 0.6667, 0.3748], ["Ga", 0.8333, 0.1667, 0.3748], ["N", 0.1667, 0.6667, 0.3613], ["N", 0.3333, 1.0, 0.3613], ["N", 0.1667, 0.1667, 0.3613], ["N", 0.3333, 0.5, 0.3613], ["N", 0.5, 0.8333, 0.3613], ["N", 0.5, 0.3333, 0.3613], ["N", 0.6667, 0.6667, 0.3613], ["N", 0.8333, 1.0, 0.3613], ["N", 0.6667, 0.1667, 0.3613], ["N", 0.8333, 0.5, 0.3613], ["N", 0.0, 0.8333, 0.3613], ["N", 1.0, 0.3333, 0.3613], ["H", 0.3333, 1.0, 0.3396], ["H", 0.1667, 0.1667, 0.3396], ["H", 0.3333, 0.5, 0.3396], ["H", 0.5, 0.8333, 0.3396], ["H", 0.6667, 0.6667, 0.3396], ["H", 0.6667, 0.1667, 0.3396], ["H", 0.8333, 0.5, 0.3396], ["H", 0.0, 0.8333, 0.3396], ["H", 1.0, 0.3333, 0.3396], ["Ga", 0.9997, 0.5017, 0.9991], ["Ga", 0.1638, 0.8318, 0.9983], ["Ga", 0.0001, 0.9997, 0.9998], ["Ga", 0.1718, 0.3379, 0.9998], ["Ga", 0.3317, 0.6664, 0.0012], ["Ga", 0.3334, 0.1646, 0.9988], ["Ga", 0.5022, 0.5013, 0.9988], ["Ga", 0.6689, 0.8319, 0.0016], ["Ga", 0.5007, 0.9959, 0.0022], ["Ga", 0.6655, 0.3316, 0.9981], ["Ga", 0.8326, 0.6672, 0.998], ["Ga", 0.8354, 0.1667, 0.9999], ["N", 0.1648, 0.667, 0.0133], ["N", 0.3325, 0.9978, 0.013], ["N", 0.1692, 0.1687, 0.0128], ["N", 0.3358, 0.501, 0.0139], ["N", 0.5003, 0.8304, 0.0147], ["N", 0.4996, 0.3323, 0.0122], ["N", 0.6676, 0.6652, 0.0138], ["N", 0.8348, 0.001, 0.0137], ["N", 0.6686, 0.1668, 0.0134], ["N", 0.8312, 0.4978, 0.0125], ["N", 0.999, 0.8336, 0.0134], ["N", 0.0015, 0.3348, 0.0127], ["Ga", 0.1661, 0.667, 0.0548], ["Ga", 0.3324, 0.9995, 0.0547], ["Ga", 0.1673, 0.1671, 0.0546], ["Ga", 0.3341, 0.4999, 0.0551], ["Ga", 0.5, 0.8326, 0.0557], ["Ga", 0.5001, 0.3333, 0.0542], ["Ga", 0.6671, 0.666, 0.0549], ["Ga", 0.834, 0.0003, 0.0552], ["Ga", 0.6676, 0.1676, 0.055], ["Ga", 0.8329, 0.4998, 0.0542], ["Ga", 0.9996, 0.833, 0.0545], ["Ga", 0.0004, 0.3338, 0.0546], ["N", 0.0, 0.5, 0.0687], ["N", 0.1667, 0.8333, 0.0687], ["N", 0.0, 0.0, 0.0687], ["N", 0.1667, 0.3333, 0.0687], ["N", 0.3333, 0.6667, 0.0687], ["N", 0.3333, 0.1667, 0.0687], ["N", 0.5, 0.5, 0.0687], ["N", 0.6667, 0.8333, 0.0687], ["N", 0.5, 0.0, 0.0687], ["N", 0.6667, 0.3333, 0.0687], ["N", 0.8333, 0.6667, 0.0687], ["N", 0.8333, 0.1667, 0.0687], ["Ga", 0.0, 0.5, 0.1102], ["Ga", 0.1667, 0.8333, 0.1102], ["Ga", 0.0, 0.0, 0.1102], ["Ga", 0.1667, 0.3333, 0.1102], ["Ga", 0.3333, 0.6667, 0.1102], ["Ga", 0.3333, 0.1667, 0.1102], ["Ga", 0.5, 0.5, 0.1102], ["Ga", 0.6667, 0.8333, 0.1102], ["Ga", 0.5, 0.0, 0.1102], ["Ga", 0.6667, 0.3333, 0.1102], ["Ga", 0.8333, 0.6667, 0.1102], ["Ga", 0.8333, 0.1667, 0.1102], ["N", 0.1667, 0.6667, 0.1238], ["N", 0.3333, 1.0, 0.1238], ["N", 0.1667, 0.1667, 0.1238], ["N", 0.3333, 0.5, 0.1238], ["N", 0.5, 0.8333, 0.1238], ["N", 0.5, 0.3333, 0.1238], ["N", 0.6667, 0.6667, 0.1238], ["N", 0.8333, 1.0, 0.1238], ["N", 0.6667, 0.1667, 0.1238], ["N", 0.8333, 0.5, 0.1238], ["N", 0.0, 0.8333, 0.1238], ["N", 1.0, 0.3333, 0.1238], ["Ga", 0.1667, 0.6667, 0.1653], ["Ga", 0.3333, 1.0, 0.1653], ["Ga", 0.1667, 0.1667, 0.1653], ["Ga", 0.3333, 0.5, 0.1653], ["Ga", 0.5, 0.8333, 0.1653], ["Ga", 0.5, 0.3333, 0.1653], ["Ga", 0.6667, 0.6667, 0.1653], ["Ga", 0.8333, 1.0, 0.1653], ["Ga", 0.6667, 0.1667, 0.1653], ["Ga", 0.8333, 0.5, 0.1653], ["Ga", 0.0, 0.8333, 0.1653], ["Ga", 1.0, 0.3333, 0.1653], ["N", 0.0, 0.5, 0.1789], ["N", 0.1667, 0.8333, 0.1789], ["N", 0.0, 0.0, 0.1789], ["N", 0.1667, 0.3333, 0.1789], ["N", 0.3333, 0.6667, 0.1789], ["N", 0.3333, 0.1667, 0.1789], ["N", 0.5, 0.5, 0.1789], ["N", 0.6667, 0.8333, 0.1789], ["N", 0.5, 0.0, 0.1789], ["N", 0.6667, 0.3333, 0.1789], ["N", 0.8333, 0.6667, 0.1789], ["N", 0.8333, 0.1667, 0.1789], ["Ga", 0.0, 0.5, 0.2204], ["Ga", 0.1667, 0.8333, 0.2204], ["Ga", 0.0, 0.0, 0.2204], ["Ga", 0.1667, 0.3333, 0.2204], ["Ga", 0.3333, 0.6667, 0.2204], ["Ga", 0.3333, 0.1667, 0.2204], ["Ga", 0.5, 0.5, 0.2204], ["Ga", 0.6667, 0.8333, 0.2204], ["Ga", 0.5, 0.0, 0.2204], ["Ga", 0.6667, 0.3333, 0.2204], ["Ga", 0.8333, 0.6667, 0.2204], ["Ga", 0.8333, 0.1667, 0.2204], ["N", 0.1667, 0.6667, 0.234], ["N", 0.3333, 1.0, 0.234], ["N", 0.1667, 0.1667, 0.234], ["N", 0.3333, 0.5, 0.234], ["N", 0.5, 0.8333, 0.234], ["N", 0.5, 0.3333, 0.234], ["N", 0.6667, 0.6667, 0.234], ["N", 0.8333, 1.0, 0.234], ["N", 0.6667, 0.1667, 0.234], ["N", 0.8333, 0.5, 0.234], ["N", 0.0, 0.8333, 0.234], ["N", 1.0, 0.3333, 0.234], ["H", 0.3333, 1.0, 0.2556], ["H", 0.1667, 0.1667, 0.2556], ["H", 0.3333, 0.5, 0.2556], ["H", 0.5, 0.8333, 0.2556], ["H", 0.6667, 0.6667, 0.2556], ["H", 0.6667, 0.1667, 0.2556], ["H", 0.8333, 0.5, 0.2556], ["H", 0.0, 0.8333, 0.2556], ["H", 1.0, 0.3333, 0.2556], ["O", 0.8354, 0.1749, 0.6374], ["O", 0.3352, 0.1737, 0.633], ["Sc", 0.0033, 0.7828, 0.8193], ["Sc", 0.3373, 0.0494, 0.8197], ["O", 0.5251, 0.7678, 0.8255], ["Sc", 0.2154, 0.8602, 0.885], ["O", 0.653, 0.3022, 0.9586], ["O", 0.1437, 0.8297, 0.9596], ["Ba", 0.9799, 0.4515, 0.8695], ["O", 0.8795, 0.8862, 0.6863], ["O", 0.5152, 0.9883, 0.9627], ["O", 0.1453, 0.1498, 0.9117], ["Sc", 0.495, 0.6746, 0.9433], ["O", 0.8601, 0.49, 0.9096], ["Sc", 0.3276, 0.985, 0.6574], ["O", 0.6645, 0.0148, 0.6848], ["Sc", 0.1473, 0.9916, 0.9378], ["O", 0.1081, 0.8471, 0.7851], ["Sc", 0.9726, 0.667, 0.9357], ["O", 0.3531, 0.328, 0.6843], ["Sc", 0.28, 0.9143, 0.7596], ["O", 0.582, 0.3509, 0.7381], ["O", 0.3728, 0.0283, 0.9046], ["O", 0.5596, 0.6523, 0.7741], ["O", 0.8507, 0.6796, 0.6331], ["O", 0.3722, 0.8523, 0.8606], ["O", 0.0093, 0.3382, 0.9147], ["Sc", 0.9125, 0.0562, 0.7885], ["O", 0.162, 0.8506, 0.6336], ["O", 0.6635, 0.8346, 0.9622], ["O", 0.0545, 0.8394, 0.9073], ["O", 0.5464, 0.1555, 0.8154], ["Sc", 0.8269, 0.0066, 0.6615], ["O", 0.5444, 0.7809, 0.725], ["Sc", 0.1391, 0.679, 0.7071], ["Sc", 0.9539, 0.7513, 0.7546], ["Sc", 0.1727, 0.5179, 0.9359], ["O", 0.7512, 0.6475, 0.7346], ["O", 0.5026, 0.5164, 0.9599], ["O", 0.6702, 0.4847, 0.6794], ["Sc", 0.0113, 0.3613, 0.6627], ["O", 0.0132, 0.0236, 0.9607], ["Sc", 0.3655, 0.6812, 0.8832], ["O", 0.1476, 0.4927, 0.6937], ["O", 0.1703, 0.0136, 0.6784], ["O", 0.3182, 0.8387, 0.6853], ["Sc", 0.6366, 0.5195, 0.7695], ["Sc", 0.2854, 0.7282, 0.8229], ["O", 0.3349, 0.1459, 0.9586], ["Sc", 0.4156, 0.5586, 0.819], ["Sc", 0.9963, 0.8324, 0.6589], ["Sc", 0.6253, 0.0128, 0.8139], ["O", 0.9954, 0.4902, 0.6338], ["O", 0.3795, 0.9014, 0.7976], ["Sc", 0.6706, 0.9911, 0.9411], ["Ba", 0.1011, 0.1165, 0.8579], ["O", 0.0664, 0.638, 0.8263], ["O", 0.6816, 0.392, 0.7911], ["Sc", 0.4923, 0.1231, 0.9406], ["Sc", 0.2126, 0.3544, 0.7076], ["O", 0.2231, 0.1832, 0.7306], ["Sc", 0.4855, 0.9181, 0.7103], ["Sc", 0.4148, 0.209, 0.7147], ["O", 0.187, 0.6613, 0.9006], ["Sc", 0.5041, 0.3446, 0.6546], ["Sc", 0.0325, 0.195, 0.9389], ["Sc", 0.3819, 0.6434, 0.7555], ["O", 0.96, 0.5746, 0.7398], ["O", 0.3452, 0.1259, 0.7785], ["O", 0.1197, 0.8694, 0.7287], ["Sc", 0.7036, 0.7653, 0.8139], ["O", 0.9994, 0.0096, 0.6347], ["O", 0.8211, 0.6884, 0.7907], ["O", 0.1478, 0.329, 0.6349], ["O", 0.5458, 0.8466, 0.9078], ["Sc", 0.1719, 0.1762, 0.6545], ["O", 0.1019, 0.2255, 0.7929], ["Ba", 0.9941, 0.4306, 0.7837], ["O", 0.2828, 0.5571, 0.8494], ["O", 0.0015, 0.5056, 0.9588], ["Sc", 0.6655, 0.17, 0.6612], ["O", 0.8364, 0.6648, 0.9598], ["O", 0.0415, 0.1928, 0.6855], ["O", 0.6905, 0.8566, 0.6359], ["O", 0.5975, 0.563, 0.834], ["O", 0.2894, 0.4433, 0.7448], ["O", 0.9062, 0.9239, 0.8224], ["O", 0.4386, 0.4007, 0.7935], ["O", 0.966, 0.6551, 0.6837], ["Sc", 0.5595, 0.2055, 0.7724], ["O", 0.667, 0.3347, 0.6329], ["Sc", 0.8386, 0.5088, 0.6529], ["Sc", 0.0529, 0.0053, 0.7139], ["O", 0.501, 0.0234, 0.6344], ["O", 0.4894, 0.1657, 0.6802], ["O", 0.3569, 0.5464, 0.9124], ["O", 0.4652, 0.0585, 0.7369], ["O", 0.2925, 0.7543, 0.7397], ["Sc", 0.7866, 0.4975, 0.713], ["Ba", 0.4035, 0.3473, 0.9195], ["Ba", 0.5951, 0.6714, 0.6753], ["O", 0.6862, 0.0565, 0.8527], ["O", 0.6637, 0.1443, 0.9148], ["O", 0.3619, 0.2204, 0.8413], ["O", 0.1761, 0.3547, 0.96], ["O", 0.2808, 0.5929, 0.7927], ["O", 0.1632, 0.9213, 0.8459], ["Sc", 0.5519, 0.0045, 0.8829], ["O", 0.829, 0.3537, 0.6812], ["O", 0.3286, 0.6595, 0.9619], ["Sc", 0.2673, 0.2706, 0.7713], ["O", 0.9224, 0.9467, 0.75], ["Sc", 0.7068, 0.8096, 0.7483], ["Sc", 0.5442, 0.3629, 0.8248], ["Sc", 0.8291, 0.3376, 0.9352], ["O", 0.4983, 0.4957, 0.6334], ["O", 0.7074, 0.909, 0.7846], ["O", 0.8055, 0.1677, 0.7926], ["O", 0.8413, 0.1623, 0.9592]]}, "structure_after_r2scan": {"lattice_angstrom": [[9.567, 5.524, 0.0], [-9.567, 5.524, 0.0], [0.0, 0.0, 47.138]], "sites_fractional": [["Ga", 0.9975, 0.4975, 0.5958], ["Ga", 0.1641, 0.8361, 0.5949], ["Ga", 0.9978, 0.001, 0.5954], ["Ga", 0.1627, 0.3336, 0.5967], ["Ga", 0.3329, 0.6678, 0.5885], ["Ga", 0.3329, 0.1667, 0.5943], ["Ga", 0.5008, 0.5013, 0.596], ["Ga", 0.6701, 0.8356, 0.5979], ["Ga", 0.4997, 0.0033, 0.5962], ["Ga", 0.6651, 0.3322, 0.5945], ["Ga", 0.8318, 0.6685, 0.5947], ["Ga", 0.8334, 0.1681, 0.5976], ["N", 0.1643, 0.667, 0.5821], ["N", 0.333, 1.0, 0.5812], ["N", 0.1658, 0.1686, 0.582], ["N", 0.3312, 0.4992, 0.5821], ["N", 0.5017, 0.8355, 0.5827], ["N", 0.4994, 0.3342, 0.5813], ["N", 0.665, 0.6689, 0.5819], ["N", 0.8323, 0.0028, 0.5823], ["N", 0.668, 0.1665, 0.582], ["N", 0.8329, 0.5008, 0.5817], ["N", 0.9982, 0.8354, 0.5811], ["N", 0.9978, 0.3325, 0.5819], ["Ga", 0.1644, 0.6666, 0.5397], ["Ga", 0.3336, 0.0003, 0.5402], ["Ga", 0.1662, 0.1667, 0.5406], ["Ga", 0.3329, 0.4976, 0.5399], ["Ga", 0.5028, 0.8359, 0.5402], ["Ga", 0.5001, 0.3334, 0.5402], ["Ga", 0.6666, 0.6674, 0.5407], ["Ga", 0.8334, 0.0009, 0.5409], ["Ga", 0.6677, 0.1669, 0.5406], ["Ga", 0.8331, 0.5001, 0.5404], ["Ga", 0.9994, 0.834, 0.5401], ["Ga", 0.9991, 0.3324, 0.5407], ["N", 0.0, 0.5, 0.5265], ["N", 0.1667, 0.8333, 0.5265], ["N", 0.0, 0.0, 0.5265], ["N", 0.1667, 0.3333, 0.5265], ["N", 0.3333, 0.6667, 0.5265], ["N", 0.3333, 0.1667, 0.5265], ["N", 0.5, 0.5, 0.5265], ["N", 0.6667, 0.8333, 0.5265], ["N", 0.5, 0.0, 0.5265], ["N", 0.6667, 0.3333, 0.5265], ["N", 0.8333, 0.6667, 0.5265], ["N", 0.8333, 0.1667, 0.5265], ["Ga", 0.0, 0.5, 0.485], ["Ga", 0.1667, 0.8333, 0.485], ["Ga", 0.0, 0.0, 0.485], ["Ga", 0.1667, 0.3333, 0.485], ["Ga", 0.3333, 0.6667, 0.485], ["Ga", 0.3333, 0.1667, 0.485], ["Ga", 0.5, 0.5, 0.485], ["Ga", 0.6667, 0.8333, 0.485], ["Ga", 0.5, 0.0, 0.485], ["Ga", 0.6667, 0.3333, 0.485], ["Ga", 0.8333, 0.6667, 0.485], ["Ga", 0.8333, 0.1667, 0.485], ["N", 0.1667, 0.6667, 0.4714], ["N", 0.3333, 1.0, 0.4714], ["N", 0.1667, 0.1667, 0.4714], ["N", 0.3333, 0.5, 0.4714], ["N", 0.5, 0.8333, 0.4714], ["N", 0.5, 0.3333, 0.4714], ["N", 0.6667, 0.6667, 0.4714], ["N", 0.8333, 1.0, 0.4714], ["N", 0.6667, 0.1667, 0.4714], ["N", 0.8333, 0.5, 0.4714], ["N", 0.0, 0.8333, 0.4714], ["N", 1.0, 0.3333, 0.4714], ["Ga", 0.1667, 0.6667, 0.4299], ["Ga", 0.3333, 1.0, 0.4299], ["Ga", 0.1667, 0.1667, 0.4299], ["Ga", 0.3333, 0.5, 0.4299], ["Ga", 0.5, 0.8333, 0.4299], ["Ga", 0.5, 0.3333, 0.4299], ["Ga", 0.6667, 0.6667, 0.4299], ["Ga", 0.8333, 1.0, 0.4299], ["Ga", 0.6667, 0.1667, 0.4299], ["Ga", 0.8333, 0.5, 0.4299], ["Ga", 0.0, 0.8333, 0.4299], ["Ga", 1.0, 0.3333, 0.4299], ["N", 0.0, 0.5, 0.4164], ["N", 0.1667, 0.8333, 0.4164], ["N", 0.0, 0.0, 0.4164], ["N", 0.1667, 0.3333, 0.4164], ["N", 0.3333, 0.6667, 0.4164], ["N", 0.3333, 0.1667, 0.4164], ["N", 0.5, 0.5, 0.4164], ["N", 0.6667, 0.8333, 0.4164], ["N", 0.5, 0.0, 0.4164], ["N", 0.6667, 0.3333, 0.4164], ["N", 0.8333, 0.6667, 0.4164], ["N", 0.8333, 0.1667, 0.4164], ["Ga", 0.0, 0.5, 0.3748], ["Ga", 0.1667, 0.8333, 0.3748], ["Ga", 0.0, 0.0, 0.3748], ["Ga", 0.1667, 0.3333, 0.3748], ["Ga", 0.3333, 0.6667, 0.3748], ["Ga", 0.3333, 0.1667, 0.3748], ["Ga", 0.5, 0.5, 0.3748], ["Ga", 0.6667, 0.8333, 0.3748], ["Ga", 0.5, 0.0, 0.3748], ["Ga", 0.6667, 0.3333, 0.3748], ["Ga", 0.8333, 0.6667, 0.3748], ["Ga", 0.8333, 0.1667, 0.3748], ["N", 0.1667, 0.6667, 0.3613], ["N", 0.3333, 1.0, 0.3613], ["N", 0.1667, 0.1667, 0.3613], ["N", 0.3333, 0.5, 0.3613], ["N", 0.5, 0.8333, 0.3613], ["N", 0.5, 0.3333, 0.3613], ["N", 0.6667, 0.6667, 0.3613], ["N", 0.8333, 1.0, 0.3613], ["N", 0.6667, 0.1667, 0.3613], ["N", 0.8333, 0.5, 0.3613], ["N", 0.0, 0.8333, 0.3613], ["N", 1.0, 0.3333, 0.3613], ["H", 0.3333, 1.0, 0.3396], ["H", 0.1667, 0.1667, 0.3396], ["H", 0.3333, 0.5, 0.3396], ["H", 0.5, 0.8333, 0.3396], ["H", 0.6667, 0.6667, 0.3396], ["H", 0.6667, 0.1667, 0.3396], ["H", 0.8333, 0.5, 0.3396], ["H", 0.0, 0.8333, 0.3396], ["H", 1.0, 0.3333, 0.3396], ["Ga", 0.9997, 0.5013, 0.9991], ["Ga", 0.1637, 0.8312, 0.9987], ["Ga", 0.0, 0.9992, 0.0004], ["Ga", 0.1721, 0.338, 0.0004], ["Ga", 0.3321, 0.6662, 0.0012], ["Ga", 0.3341, 0.1648, 0.9991], ["Ga", 0.5022, 0.5015, 0.999], ["Ga", 0.6688, 0.8319, 0.0015], ["Ga", 0.5008, 0.9959, 0.0021], ["Ga", 0.666, 0.3317, 0.9982], ["Ga", 0.833, 0.6667, 0.9982], ["Ga", 0.8347, 0.166, 0.0001], ["N", 0.1651, 0.6663, 0.0134], ["N", 0.333, 0.9977, 0.0131], ["N", 0.1698, 0.1687, 0.0131], ["N", 0.3363, 0.5013, 0.0142], ["N", 0.5004, 0.8305, 0.0146], ["N", 0.5003, 0.3327, 0.0123], ["N", 0.6681, 0.6655, 0.0137], ["N", 0.8345, 0.0008, 0.0139], ["N", 0.6684, 0.1666, 0.0135], ["N", 0.8318, 0.4976, 0.0126], ["N", 0.9992, 0.8331, 0.0136], ["N", 0.0012, 0.3343, 0.0128], ["Ga", 0.1661, 0.6668, 0.0548], ["Ga", 0.3325, 0.9994, 0.0547], ["Ga", 0.1674, 0.1671, 0.0547], ["Ga", 0.3342, 0.5001, 0.0552], ["Ga", 0.5, 0.8327, 0.0556], ["Ga", 0.5002, 0.3334, 0.0543], ["Ga", 0.6672, 0.6661, 0.0548], ["Ga", 0.8337, 0.0003, 0.0552], ["Ga", 0.6674, 0.1675, 0.0549], ["Ga", 0.8329, 0.4998, 0.0542], ["Ga", 0.9995, 0.8328, 0.0547], ["Ga", 0.0002, 0.3339, 0.0546], ["N", 0.0, 0.5, 0.0687], ["N", 0.1667, 0.8333, 0.0687], ["N", 0.0, 0.0, 0.0687], ["N", 0.1667, 0.3333, 0.0687], ["N", 0.3333, 0.6667, 0.0687], ["N", 0.3333, 0.1667, 0.0687], ["N", 0.5, 0.5, 0.0687], ["N", 0.6667, 0.8333, 0.0687], ["N", 0.5, 0.0, 0.0687], ["N", 0.6667, 0.3333, 0.0687], ["N", 0.8333, 0.6667, 0.0687], ["N", 0.8333, 0.1667, 0.0687], ["Ga", 0.0, 0.5, 0.1102], ["Ga", 0.1667, 0.8333, 0.1102], ["Ga", 0.0, 0.0, 0.1102], ["Ga", 0.1667, 0.3333, 0.1102], ["Ga", 0.3333, 0.6667, 0.1102], ["Ga", 0.3333, 0.1667, 0.1102], ["Ga", 0.5, 0.5, 0.1102], ["Ga", 0.6667, 0.8333, 0.1102], ["Ga", 0.5, 0.0, 0.1102], ["Ga", 0.6667, 0.3333, 0.1102], ["Ga", 0.8333, 0.6667, 0.1102], ["Ga", 0.8333, 0.1667, 0.1102], ["N", 0.1667, 0.6667, 0.1238], ["N", 0.3333, 1.0, 0.1238], ["N", 0.1667, 0.1667, 0.1238], ["N", 0.3333, 0.5, 0.1238], ["N", 0.5, 0.8333, 0.1238], ["N", 0.5, 0.3333, 0.1238], ["N", 0.6667, 0.6667, 0.1238], ["N", 0.8333, 1.0, 0.1238], ["N", 0.6667, 0.1667, 0.1238], ["N", 0.8333, 0.5, 0.1238], ["N", 0.0, 0.8333, 0.1238], ["N", 1.0, 0.3333, 0.1238], ["Ga", 0.1667, 0.6667, 0.1653], ["Ga", 0.3333, 1.0, 0.1653], ["Ga", 0.1667, 0.1667, 0.1653], ["Ga", 0.3333, 0.5, 0.1653], ["Ga", 0.5, 0.8333, 0.1653], ["Ga", 0.5, 0.3333, 0.1653], ["Ga", 0.6667, 0.6667, 0.1653], ["Ga", 0.8333, 1.0, 0.1653], ["Ga", 0.6667, 0.1667, 0.1653], ["Ga", 0.8333, 0.5, 0.1653], ["Ga", 0.0, 0.8333, 0.1653], ["Ga", 1.0, 0.3333, 0.1653], ["N", 0.0, 0.5, 0.1789], ["N", 0.1667, 0.8333, 0.1789], ["N", 0.0, 0.0, 0.1789], ["N", 0.1667, 0.3333, 0.1789], ["N", 0.3333, 0.6667, 0.1789], ["N", 0.3333, 0.1667, 0.1789], ["N", 0.5, 0.5, 0.1789], ["N", 0.6667, 0.8333, 0.1789], ["N", 0.5, 0.0, 0.1789], ["N", 0.6667, 0.3333, 0.1789], ["N", 0.8333, 0.6667, 0.1789], ["N", 0.8333, 0.1667, 0.1789], ["Ga", 0.0, 0.5, 0.2204], ["Ga", 0.1667, 0.8333, 0.2204], ["Ga", 0.0, 0.0, 0.2204], ["Ga", 0.1667, 0.3333, 0.2204], ["Ga", 0.3333, 0.6667, 0.2204], ["Ga", 0.3333, 0.1667, 0.2204], ["Ga", 0.5, 0.5, 0.2204], ["Ga", 0.6667, 0.8333, 0.2204], ["Ga", 0.5, 0.0, 0.2204], ["Ga", 0.6667, 0.3333, 0.2204], ["Ga", 0.8333, 0.6667, 0.2204], ["Ga", 0.8333, 0.1667, 0.2204], ["N", 0.1667, 0.6667, 0.234], ["N", 0.3333, 1.0, 0.234], ["N", 0.1667, 0.1667, 0.234], ["N", 0.3333, 0.5, 0.234], ["N", 0.5, 0.8333, 0.234], ["N", 0.5, 0.3333, 0.234], ["N", 0.6667, 0.6667, 0.234], ["N", 0.8333, 1.0, 0.234], ["N", 0.6667, 0.1667, 0.234], ["N", 0.8333, 0.5, 0.234], ["N", 0.0, 0.8333, 0.234], ["N", 1.0, 0.3333, 0.234], ["H", 0.3333, 1.0, 0.2556], ["H", 0.1667, 0.1667, 0.2556], ["H", 0.3333, 0.5, 0.2556], ["H", 0.5, 0.8333, 0.2556], ["H", 0.6667, 0.6667, 0.2556], ["H", 0.6667, 0.1667, 0.2556], ["H", 0.8333, 0.5, 0.2556], ["H", 0.0, 0.8333, 0.2556], ["H", 1.0, 0.3333, 0.2556], ["O", 0.8308, 0.1702, 0.6379], ["O", 0.3305, 0.1675, 0.6337], ["Sc", 0.9799, 0.7481, 0.8207], ["Sc", 0.3067, 0.0276, 0.8203], ["O", 0.5089, 0.7559, 0.8265], ["Sc", 0.2167, 0.8518, 0.8865], ["O", 0.6552, 0.3025, 0.9589], ["O", 0.143, 0.8279, 0.9601], ["Ba", 0.9844, 0.4424, 0.8694], ["O", 0.874, 0.8774, 0.6855], ["O", 0.5165, 0.9906, 0.9626], ["O", 0.1474, 0.1505, 0.9138], ["Sc", 0.4953, 0.6748, 0.9429], ["O", 0.8643, 0.4906, 0.9092], ["Sc", 0.3237, 0.9782, 0.6576], ["O", 0.6572, 0.008, 0.6856], ["Sc", 0.1496, 0.9925, 0.9388], ["O", 0.0725, 0.856, 0.7866], ["Sc", 0.972, 0.6667, 0.9355], ["O", 0.3418, 0.3146, 0.6851], ["Sc", 0.2557, 0.8997, 0.76], ["O", 0.5652, 0.3311, 0.739], ["O", 0.3729, 0.027, 0.9049], ["O", 0.5383, 0.641, 0.7777], ["O", 0.8433, 0.6712, 0.6334], ["O", 0.3706, 0.8466, 0.8612], ["O", 0.009, 0.3357, 0.9157], ["Sc", 0.9382, 0.9741, 0.7899], ["O", 0.1601, 0.8473, 0.6333], ["O", 0.661, 0.8359, 0.9623], ["O", 0.0557, 0.8442, 0.9077], ["O", 0.5122, 0.1357, 0.8209], ["Sc", 0.8232, 0.0019, 0.6617], ["O", 0.5302, 0.7735, 0.7283], ["Sc", 0.133, 0.6722, 0.7061], ["Sc", 0.9236, 0.721, 0.754], ["Sc", 0.1739, 0.518, 0.936], ["O", 0.7213, 0.624, 0.7362], ["O", 0.5006, 0.517, 0.9602], ["O", 0.6623, 0.4777, 0.6804], ["Sc", 0.0056, 0.3536, 0.6629], ["O", 0.014, 0.0228, 0.9617], ["Sc", 0.3679, 0.6801, 0.8822], ["O", 0.1392, 0.4816, 0.6944], ["O", 0.167, 0.0052, 0.6794], ["O", 0.3124, 0.8307, 0.6859], ["Sc", 0.6082, 0.4978, 0.7712], ["Sc", 0.2592, 0.7072, 0.8229], ["O", 0.3377, 0.1457, 0.9592], ["Sc", 0.3943, 0.5426, 0.8187], ["Sc", 0.9922, 0.825, 0.6579], ["Sc", 0.5959, 0.9873, 0.813], ["O", 0.988, 0.483, 0.6345], ["O", 0.3516, 0.881, 0.7978], ["Sc", 0.6692, 0.991, 0.9404], ["Ba", 0.0709, 0.0654, 0.8642], ["O", 0.0402, 0.6027, 0.8229], ["O", 0.6525, 0.3756, 0.7942], ["Sc", 0.494, 0.1246, 0.9402], ["Sc", 0.1999, 0.3394, 0.7081], ["O", 0.2036, 0.1627, 0.731], ["Sc", 0.4782, 0.9124, 0.7113], ["Sc", 0.3963, 0.1879, 0.7152], ["O", 0.1883, 0.6596, 0.9015], ["Sc", 0.4979, 0.3391, 0.6553], ["Sc", 0.0323, 0.1951, 0.9402], ["Sc", 0.3574, 0.6253, 0.7559], ["O", 0.9234, 0.5425, 0.7415], ["O", 0.3205, 0.1074, 0.7798], ["O", 0.0982, 0.8411, 0.7293], ["Sc", 0.6838, 0.7413, 0.8184], ["O", 0.9962, 0.0047, 0.6349], ["O", 0.7962, 0.67, 0.7912], ["O", 0.1446, 0.3237, 0.6354], ["O", 0.5481, 0.8477, 0.9073], ["Sc", 0.1669, 0.1699, 0.6549], ["O", 0.0648, 0.1749, 0.792], ["Ba", 0.9395, 0.3853, 0.7822], ["O", 0.2651, 0.5503, 0.8499], ["O", 0.0014, 0.5056, 0.959], ["Sc", 0.6593, 0.1629, 0.6615], ["O", 0.8357, 0.6616, 0.9601], ["O", 0.0307, 0.1843, 0.685], ["O", 0.6867, 0.8517, 0.6362], ["O", 0.5674, 0.5383, 0.8366], ["O", 0.2713, 0.423, 0.746], ["O", 0.889, 0.871, 0.8302], ["O", 0.4091, 0.3833, 0.7948], ["O", 0.9694, 0.6563, 0.6826], ["Sc", 0.5474, 0.1839, 0.7747], ["O", 0.6616, 0.3295, 0.6338], ["Sc", 0.8343, 0.5044, 0.6546], ["Sc", 0.0398, 0.9817, 0.7137], ["O", 0.4965, 0.0169, 0.6346], ["O", 0.4846, 0.1584, 0.6809], ["O", 0.3568, 0.5471, 0.9124], ["O", 0.4308, 0.0375, 0.7366], ["O", 0.269, 0.7357, 0.7409], ["Sc", 0.7514, 0.4597, 0.7152], ["Ba", 0.4019, 0.3482, 0.9193], ["Ba", 0.5957, 0.6691, 0.6765], ["O", 0.6826, 0.0504, 0.8503], ["O", 0.6639, 0.1444, 0.9142], ["O", 0.3182, 0.193, 0.8423], ["O", 0.1759, 0.3554, 0.9608], ["O", 0.2602, 0.5752, 0.7933], ["O", 0.1472, 0.8791, 0.8468], ["Sc", 0.5517, 0.0047, 0.8814], ["O", 0.8193, 0.3457, 0.6827], ["O", 0.3292, 0.6594, 0.962], ["Sc", 0.244, 0.2468, 0.7718], ["O", 0.9027, 0.9071, 0.7484], ["Sc", 0.6864, 0.7924, 0.7522], ["Sc", 0.5056, 0.3333, 0.8262], ["Sc", 0.8297, 0.3374, 0.9349], ["O", 0.4948, 0.4918, 0.6343], ["O", 0.732, 0.9073, 0.7899], ["O", 0.6893, 0.1337, 0.7811], ["O", 0.8396, 0.1607, 0.9595]]}, "definitions": "The barrier for holes is the channel's valence edge less the insulator's, and that for electrons is the insulator's conduction edge less the channel's. By our own rule, the glass's valence edge passes over one filled level for every 20 anions, which in oxides usually puts it 0.2 to 0.7 eV under the highest, and with nitrogen can put it further. Its conduction edge passes over up to as many empty levels that are spread over fewer than ten atoms.", "run_times": ["r²SCAN and HSE06 on the channel's crystal (4 atoms): 11 s on 16 vCPUs (Intel Xeon).", "melt, quench and vibrations of the glass with PET-MAD, 6 runs (103 atoms): 1,893 to 2,039 s each on 4 vCPUs (AMD EPYC).", "r²SCAN relaxation of the glass in the DFT code, 6 runs (103 atoms): 103 to 408 s each on 16 vCPUs (AMD EPYC).", "levels of the glass in the DFT code, once with HSE06 and twice with dielectric-dependent PBE0, 6 runs (103 atoms): 281 to 485 s each on 16 vCPUs (AMD EPYC).", "melt and quench of the insulator on the channel with PET-MAD, 10 runs (287 atoms): 832 to 2,219 s each on 16 vCPUs (AMD EPYC, Intel Xeon).", "r²SCAN relaxation of the stack in the DFT code, 10 runs (377 atoms): 445 to 1,213 s each on 16 vCPUs (AMD EPYC, Intel Xeon)."]}